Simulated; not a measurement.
{"formula": "Sr2Au3AlSn4", "space_group": "P-4m2", "property": "orbital make-up of the electronic states", "method": {"name": "r²SCAN, with Löwdin's projections of the states", "program": "our DFT code", "known_error": "In our tests on 61 crystals, our DFT code and VASP agreed within 0.05 eV on a centre and 1 point on a share nine times in ten, but another choice of orbitals often changes a share by 10 to 60% of itself, and typically moves a centre by 0.1 eV, or by 0.3 for an early metal's d and 0.7 for a metal's p."}, "notes": ["Our DFT code projects the states on free atoms' orbitals, made orthogonal by Löwdin's method, and our own script averages over energy, so counts and shares are approximate.", "A shell's centre is the mean energy of the middle 80% of its filled states, over all its element's atoms, and its marks are the means around their 10% and 90% points. Its count includes its share of the bonds, so a formally empty shell has one too.", "Energies are from the Fermi level, and states are counted down to −12 eV, or −17 for Al 3p, Sn 5s and Sn 5p. A shell may have gaps between its marks, so its centre is a mean and needn't be a level. Weight in a distant band can pull a mark far out, and the centre too.", "Densities of states are of both spins, and are converged to about 5%, except beside narrow peaks and in dips. Those at the Fermi level are averaged over about 0.1 eV, so beside a steep edge they take in its tail.", "The rest of the states lies in shells that aren't named, such as most elements' outer s, or in no orbital, as between the atoms. Most metals' empty p shells aren't projected on, so their neighbours' counts and shares take in part of that weight.", "The empty d shell of Sr is projected on for the shares, and not for the counts.", "The d shell of Sr is wide enough to take in part of the neighbours' states, so its weight at the Fermi level can be too high.", "These states are calculated without spin–orbit coupling, which would split Au 5d and Sn 5p.", "The remaining notes are on the crystal's structure and ground state.", "r²SCAN puts grey tin, the reference for Sn, about 0.1 eV per atom too far below white tin, the metal (against the real difference in Mehl et al., arXiv:2010.07168). So a metal's formation energy can be about 0.1 eV too high for each Sn atom, as our fit to measured intermetallics also finds, with a wide scatter. That changes its energy above the hull only where elemental Sn is a competing phase."], "values": {"filled_shells": {"Au 5d": {"electrons_per_atom": 9.7, "centre_eV": -5.1, "lower_mark_eV": -6.0, "upper_mark_eV": -3.7}, "Al 3p": {"electrons_per_atom": 2.2, "centre_eV": -4.03, "lower_mark_eV": -8.8, "upper_mark_eV": -1.1}, "Sn 5s": {"electrons_per_atom": 1.5, "centre_eV": -7.61, "lower_mark_eV": -10.0, "upper_mark_eV": -2.4}, "Sn 5p": {"electrons_per_atom": 3.2, "centre_eV": -3.15, "lower_mark_eV": -6.7, "upper_mark_eV": -0.6}}, "states_at_the_fermi_level_per_eV_per_atom": 0.25, "mean_states_per_eV_per_atom_in_ranges_from_the_fermi_level": {"−1.5 to 0 eV": 0.39, "−0.3 to 0 eV": 0.3, "0 to 0.3 eV": 0.24, "0 to 1.5 eV": 0.27}, "shares_at_the_fermi_level_percent": {"Sn 5p": 50, "Sr 4d": 16, "Au 5d": 10, "Sn 5s": 8, "Al 3p": 4, "the rest": 13}, "states_at_the_fermi_level_per_eV_per_atom_of_its_element": {"Sr 4d": 0.19, "Au 5d": 0.08, "Al 3p": 0.087, "Sn 5s": 0.048, "Sn 5p": 0.31}}, "structure": {"cell": {"a": 4.549, "c": 12.016}, "sites": [["Sr", "2g", 0, 0.5, 0.2499], ["Au", "1a", 0, 0, 0], ["Au", "2g", 0, 0.5, 0.6422], ["Al", "1b", 0.5, 0.5, 0], ["Sn", "1c", 0.5, 0.5, 0.5], ["Sn", "1d", 0, 0, 0.5], ["Sn", "2g", 0, 0.5, 0.8652]], "relaxed_in": "r²SCAN", "starting_structure": "a calculated one from the Alexandria database"}, "ground_state": {"method": "r²SCAN", "program": "our DFT code", "energy_above_hull_meV_per_atom": 41, "magnetic_order": "none"}, "notes_on_the_results": {"notes": ["Within 1.5 eV of the Fermi level the density of states, per eV and atom and averaged over about 0.1 eV, is highest (0.59) at the upper end of that range. Within 1.5 eV of the Fermi level it is lowest (0.16) at +0.85 eV."]}, "run_times": {"this_property": ["Our DFT code, r²SCAN single point with density of states, 2 runs (10 atoms, 192 k-points, 1,350-point k-mesh for the density of states): 34 to 41 s each on 16 vCPUs (AMD EPYC).", "Of these, the runs added for the analysis of the shells (methods run: r²SCAN) used 11 vCPU-minutes.", "Of these, the runs added for the analysis of the Fermi level (methods run: r²SCAN) used 9.1 vCPU-minutes.", "A calculation may also rest on runs that weren't added for it."]}}